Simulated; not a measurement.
{"formula": "KNaZnO2", "space_group": "C2/c", "property": "band gap", "method": {"name": "HSE06, without phonons or spin–orbit coupling, but for the values that name the coupling", "program": "dft", "known_error": "In our tests on 31 oxides and halides of Zn, Cd, Ga, In, Ge, Sn or Sb, HSE06's gap was nearly always narrower than the measured one, by 0.55 eV on average."}, "notes": ["The remaining notes are on the crystal's structure and ground state.", "A measured crystal that otherwise matches it is reported with a distortion to a lower symmetry, which the calculated one lacks."], "values": {"band_gap_eV": 3.45, "gap_type": "direct", "valence_top_at": "Γ", "conduction_bottom_at": "Γ", "least_direct_gap_eV": 3.45, "band_gap_with_spin_orbit_eV": 3.45}, "structure": {"cell": {"a": 6.986, "b": 9.611, "c": 5.514, "beta": 126.23}, "sites": [["K", "4e", 0, 0.1254, 0.25], ["Na", "4e", 0, 0.7711, 0.25], ["Zn", "4e", 0, 0.4901, 0.25], ["O", "8f", 0.181, 0.3925, 0.1326]], "relaxed_in": "r²SCAN", "starting_structure": "a measured one from the Crystallography Open Database"}, "ground_state": {"method": "r²SCAN", "program": "dft", "energy_above_hull_meV_per_atom": 0, "band_gap_eV": 2.39, "magnetic_order": "none"}, "notes_on_the_results": {"notes": ["Spin–orbit coupling doesn't change the gap in r²SCAN on this structure, and so is taken not to change HSE06's.", "The remaining notes are on the crystal's structure and ground state.", "The crystal's relaxation began in space group P2_1/c with 20 atoms in the primitive cell, and ended within 0.03 Å of the higher symmetry of space group C2/c."]}, "run_times": {"this_property": ["HSE06 single point with band energies (10 atoms, 60 k-points, bands at 4 k-points): 16 s on 16 vCPUs (AMD EPYC).", "r²SCAN+SOC single point with band energies (10 atoms, 60 k-points, with a search for the band edges over many further k-points): 11 s on 16 vCPUs (AMD EPYC).", "Together these used 7.2 vCPU-minutes.", "Of these, the runs added for a study of the band edges with spin–orbit coupling (methods run: r²SCAN+SOC) used 2.9 vCPU-minutes.", "A calculation may also rest on runs that weren't added for it."]}}